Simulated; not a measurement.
{"formula": "Rb3Ag2CuCl8", "space_group": "C2/m", "property": "magnetic ground state among collinear orders", "method": {"name": "r²SCAN+rVV10", "program": "dft", "known_error": "On insulators without a U in our tests, it told rightly whether a magnet has a net moment or is an antiferromagnet in 124 of 135, missed measured ordered moments by 0.4 μB on average, and gave an order to 9 of 22 that really have none. Its competing phases and elements may have used any of our builds. Put on one zero, their energies agreed within 0.13 meV per atom in nine of ten, but about one magnetic run in fifty ended in another state."}, "notes": ["r²SCAN binds monovalent Cu in halides too weakly against divalent Cu and the metal, by 0.3 to 0.5 eV for each Cu atom in our tests against measurement. So it makes the real CuCl, CuBr and CuI unstable, and halides with less Cu too stable."], "caution": "Some of these results are doubtful; see the notes after them.", "structure": {"cell": {"a": 13.205, "b": 6.518, "c": 9.224, "beta": 102.8}, "sites": [["Rb", "2a", 0, 0, 0], ["Rb", "4i", 0.354, 0, 0.6211], ["Ag", "4i", 0.2845, 0, 0.1693], ["Cu", "2c", 0, 0, 0.5], ["Cl", "4i", 0.1633, 0, 0.3273], ["Cl", "4i", 0.3601, 0, 0.9619], ["Cl", "8j", 0.0817, 0.2356, 0.6572]], "relaxed_in": "r²SCAN+rVV10", "starting_structure": "a calculated one from the Alexandria database"}, "values": {"magnetic_order": "none", "kind_of_order_is_decided_in_this_method": true, "net_moment_μB_per_formula_unit": 0.0}, "ground_state": {"method": "r²SCAN+rVV10", "program": "dft", "energy_above_hull_meV_per_atom": 63}, "notes_on_the_results": {"notes": ["The crystal's relaxation began in space group P-3m1 with 14 atoms in the primitive cell, and didn't keep that symmetry.", "No lower state came from starting with parallel or opposed spins.", "At its size, the gap in r²SCAN+rVV10 is typically 20 to 40% too narrow, by our tests, and can be under half the real one."]}}